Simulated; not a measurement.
{"formula": "TaMoTe4", "space_group": "Pmn2_1", "property": "one free layer's structure and bands, and the energy to peel it off the crystal", "method": {"name": "r²SCAN+rVV10", "program": "dft", "known_error": "In our tests its exfoliation energies lay within the wide scatter of measurements for three crystals and 35% under the one measurement for a fourth, and of gapless layers only graphene has been compared, whose work function it put 0.3 eV too low."}, "notes": ["Energies are for each Å² that the layer has in the crystal.", "The layer's values leave out spin–orbit coupling.", "The shortest contact between the crystal's layers is Te–Te.", "The layer was relaxed with about 14 Å of vacuum between its images, keeping its symmetry, and wasn't tested for distortions or unstable vibrations. Its cell is converged to about 0.3% by its stress, with any steps made between relaxations in fixed cells.", "The space group and the ground state are the bulk crystal's, as are the sizes of the errors in the later notes, though their warnings about the method hold for the layer too."], "values": {"exfoliation_energy_meV_per_Å2": 24.8, "exfoliation_energy_meV_per_atom": 95, "exfoliation_energy_without_relaxing_the_layer_meV_per_Å2": 29.8, "layer_band_gap_eV": 0.0, "layer_states_at_fermi_level_per_eV_per_atom": 0.28, "layer_work_function_eV": 5.0, "layer_magnetic_order": "none", "layer_thickness_between_outermost_nuclei_Å": 4.25, "layer_strain_when_freed_percent": {"least": -5.7, "greatest": 0.1}, "layer_spacing_in_the_crystal_Å": 6.78, "shortest_contact_between_layers_Å": 3.75}, "structure": {"free_layer": {"layer_group_in_its_standard_setting": "pm11", "cell": {"a": 3.342, "b": 6.512, "gamma": 90.0}, "columns": ["element", "x", "y", "height_Å"], "atoms": [["Ta", 0.0, 0.1234, 0.054], ["Mo", 0.5, 0.4872, -0.097], ["Te", 0.0, 0.3794, -2.126], ["Te", 0.5, 0.8677, -1.599], ["Te", 0.0, 0.7337, 1.504], ["Te", 0.5, 0.243, 2.126]], "relaxed_in": "r²SCAN+rVV10"}, "bulk_crystal": {"cell": {"a": 3.545, "b": 6.506, "c": 13.557}, "sites": [["Ta", "2a", 0, 0.0644, 0], ["Mo", "2a", 0, 0.5756, 0.4866], ["Te", "2a", 0, 0.1884, 0.3906], ["Te", "2a", 0, 0.3279, 0.8417], ["Te", "2a", 0, 0.6673, 0.0964], ["Te", "2a", 0, 0.8332, 0.6469]], "relaxed_in": "r²SCAN+rVV10", "starting_structure": "a calculated one, made by putting other elements into a structure from the Materials Project or the Crystallography Open Database and relaxing it with the learned potential PET-OMat"}}, "ground_state": {"method": "r²SCAN+rVV10", "program": "dft", "energy_above_hull_meV_per_atom": 6, "magnetic_order": "none"}, "run_times": {"this_property": ["r²SCAN+rVV10 single point, 11 runs: from 21 s (6 atoms, 144 k-points, spin-polarised, cell with vacuum) to 69 s (12 atoms, 720 k-points) on 16 vCPUs (AMD EPYC), summing to 8.9 min.", "r²SCAN+rVV10 single point, 2 runs (6 atoms, cell with vacuum): 25 s (153 k-points) and 30 s (144 k-points) on 4 vCPUs (AMD EPYC).", "r²SCAN+rVV10 relaxation in a fixed cell, 8 runs (6 atoms, 144 k-points, cell with vacuum): from 13 s (4 steps) to 21 s (6 steps) on 16 vCPUs (AMD EPYC), summing to 2.3 min.", "r²SCAN+rVV10 single point with band energies (6 atoms, 153 k-points, bands at 172 k-points, cell with vacuum): 18 s on 16 vCPUs (AMD EPYC).", "Together these used 3.1 vCPU-hours."]}}